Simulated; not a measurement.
{"formula": "Na2CdCl4", "space_group": "Pbam", "property": "electronic permittivity and Born charges", "method": {"name": "HSE06 perturbation theory, with the ions held, on the structure from r²SCAN", "program": "dft", "known_error": "In our tests of HSE06 on 19 crystals without moments, the electronic permittivity was typically 2% from the measured one, and at worst 35% too low."}, "notes": ["The indices and the reflectance, at normal incidence, hold well below the gap and above the vibrations, and the polarisability is by Clausius and Mossotti's relation. A single permittivity is a mean over directions, and the single index and the reflectance follow from the mean electronic permittivity. The principal indices are listed lowest first, and the birefringence is their spread.", "Tensors have x along a and y in the plane of a and b, and a Born tensor is that of the atom at its site's listed position, with a row for each direction of the field. An element's sites are numbered in the structure's order.", "The structure's stability wasn't tested in HSE06.", "The remaining notes are on the crystal's structure and ground state.", "The gap of a halide in r²SCAN is typically 25 to 35% too narrow, by our tests."], "caution": "Some of these results are doubtful; see the notes after them.", "structure": {"cell": {"a": 7.002, "b": 11.986, "c": 3.928}, "sites": [["Na", "4g", 0.0877, 0.3178, 0], ["Cd", "2b", 0, 0, 0.5], ["Cl", "4g", 0.2478, 0.0434, 0], ["Cl", "4h", 0.1254, 0.7964, 0.5]], "relaxed_in": "r²SCAN", "starting_structure": "a calculated one from the Materials Project"}, "values": {"electronic_permittivity": 2.75, "refractive_index": 1.66, "principal_refractive_indices": [1.635, 1.664, 1.675], "birefringence": 0.04, "reflectance_below_the_gap": 0.061, "electronic_polarisability_Å3_per_formula_unit": 14.5, "electronic_permittivity_tensor": [[2.67, 0, 0], [0, 2.77, 0], [0, 0, 2.81]], "born_charges_e": [{"site": "Na", "mean": 1.17, "tensor": [[1.25, 0.05, 0], [0.14, 1.16, 0], [0, 0, 1.08]]}, {"site": "Cd", "mean": 2.32, "tensor": [[1.99, -0.14, 0], [-0.04, 2.3, 0], [0, 0, 2.67]]}, {"site": "Cl1", "mean": -1.21, "tensor": [[-1.27, -0.13, 0], [-0.18, -0.98, 0], [0, 0, -1.38]]}, {"site": "Cl2", "mean": -1.12, "tensor": [[-0.98, 0.14, 0], [0.11, -1.33, 0], [0, 0, -1.04]]}]}, "ground_state": {"method": "r²SCAN", "program": "dft", "energy_above_hull_meV_per_atom": 5, "magnetic_order": "none"}, "notes_on_the_results": {"notes": ["Those differ slightly, which adds to the error of any difference between the runs, and can by itself fail a check.", "The field's k-mesh was a little too coarse. So HSE06's response is corrected by two thirds of the change that r²SCAN shows from that mesh to a converged one, since HSE06's electronic permittivity changed by about that share in our tests. Uncorrected, the mean electronic permittivity is 2.73.", "The remaining notes are on the crystal's structure and ground state.", "Learned potentials relaxed some other structures of this formula and put them higher, and DFT didn't calculate them, so one may still be lower."]}, "run_times": {"this_property": ["HSE06 single point (14 atoms, 8 k-points): 17 s on 16 vCPUs (Intel Xeon).", "HSE06 DFPT permittivity and Born charges with their ground state (14 atoms, 8 k-points): 7.5 min on 16 vCPUs (Intel Xeon).", "r²SCAN DFPT permittivity and Born charges with their ground state (14 atoms, 8 k-points): 72 s on 4 vCPUs (Intel Xeon).", "r²SCAN DFPT permittivity and Born charges with their ground state (14 atoms, 30 k-points, further k-points of its own for the field's response): 14 s on 16 vCPUs (AMD EPYC).", "Together these used 2.2 vCPU-hours."]}}